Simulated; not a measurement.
{"formula": "GeS2", "space_group": "P2_1/c", "property": "relaxed structure and ground state", "method": {"name": "PBE+D3", "program": "dft", "in_general": "The crystal is relaxed with density functional theory in a plane-wave PAW code, using PBE+D3, with spin. That is PBE, a GGA functional, with the D3(BJ) correction for dispersion forces. DFT starts from a learned potential's guess (PET-MAD or PET-OMat) where that lies near the starting structure, and from the starting structure too where the guess goes far. A few collinear magnetic orders are tried wherever a moment survives, and the relaxation keeps the starting symmetry unless such an order lowers it. All this is at 0 K, for perfectly ordered crystals, without zero-point energy, spin–orbit coupling or a Hubbard U."}, "structure": {"cell": {"a": 6.723, "b": 16.133, "c": 11.272, "beta": 90.97}, "sites": [["Ge", "4e", 0.1556, 0.1534, 0.2778], ["Ge", "4e", 0.1775, 0.6915, 0.775], ["Ge", "4e", 0.3255, 0.1492, 0.722], ["Ge", "4e", 0.3414, 0.5015, 0.7006], ["S", "4e", 0.0694, 0.1683, 0.5975], ["S", "4e", 0.1736, 0.6769, 0.2127], ["S", "4e", 0.1779, 0.6091, 0.6157], ["S", "4e", 0.2223, 0.0361, 0.3785], ["S", "4e", 0.2696, 0.1146, 0.0995], ["S", "4e", 0.3319, 0.2441, 0.8655], ["S", "4e", 0.3285, 0.0231, 0.8055], ["S", "4e", 0.4229, 0.6626, 0.9044]], "relaxed_in": "PBE+D3", "starting_structure": "a measured one from the Crystallography Open Database", "before_relaxation": {"space_group": "P2_1/c", "cell": {"a": 6.72, "b": 16.101, "c": 11.436, "beta": 90.88}, "sites": [["Ge", "4e", 0.157, 0.1531, 0.2787], ["Ge", "4e", 0.1734, 0.6927, 0.7777], ["Ge", "4e", 0.3286, 0.1514, 0.7202], ["Ge", "4e", 0.3396, 0.5026, 0.7057], ["S", "4e", 0.0728, 0.1681, 0.6], ["S", "4e", 0.1687, 0.6773, 0.2141], ["S", "4e", 0.1767, 0.6091, 0.6236], ["S", "4e", 0.221, 0.037, 0.3774], ["S", "4e", 0.2708, 0.1126, 0.1067], ["S", "4e", 0.3274, 0.2436, 0.8631], ["S", "4e", 0.3339, 0.0255, 0.7989], ["S", "4e", 0.4211, 0.6684, 0.902]]}}, "values": {"volume_Å3_per_atom": 25.47, "density_g_per_cm3": 2.97, "formation_energy_eV_per_atom": -0.333, "band_gap_eV": 2.24, "least_direct_gap_eV": 2.24, "magnetic_order": "none"}, "measured": ["Measured at an unlisted temperature: a = 6.720 Å, b = 16.101 Å, c = 11.436 Å and β = 90.88° (Dittmar and Schäfer, Acta Crystallographica B 31, 2060, 1975; COD 2106673). The relaxed volume is 1.2% smaller. In the measured cell, the relaxed fractional coordinates put every atom within 0.10 Å of its measured place."], "notes_on_the_results": {"notes": ["Relaxed GeS₂: space group P2_1/c, 48 atoms in the primitive cell, 25.47 Å³ per atom, 2.97 g/cm³", "Neighbours: Ge1, Ge2, Ge3 and Ge4 have 4 S at 2.22 to 2.26 Å [GeS₄ tetrahedron, angles 95 to 116°]. S1, S2, S3, S4, S5, S6, S7 and S8 have 2 Ge at 2.22 to 2.26 Å (81 to 101° apart). The shortest Ge–Ge distance is 2.93 Å.", "The strongest bonds, judged by their lengths, form layers, and the shortest contact between those is S–S at 3.40 Å.", "DFT ends in this structure both from the starting structure and from a learned potential's guess.", "Formation energy: −0.333 eV per atom, from Ge (space group Fd-3m) and orthorhombic S₈ (space group Fddd).", "Magnetism: no moments survive from a start with parallel spins.", "Band gap (PBE+D3): 2.24 eV, direct, at Γ."]}, "run_times": {"this_calculation": ["The learned potential PET-MAD, first guess at the structure, which DFT may not use (48 atoms): 14 s on 4 vCPUs (Intel Xeon).", "PBE+D3 single point, 2 runs (48 atoms, 8 k-points, spin-polarised): 18 to 26 s each on 16 vCPUs (AMD EPYC).", "PBE+D3 relaxation, 4 runs (48 atoms): from 14 s (8 k-points, 2 steps) to 30 s (8 k-points, 8 steps) on 16 vCPUs, summing to 85 s.", "PBE+D3 single point with band energies, 3 runs (48 atoms, 8 k-points): from 10 s (bands at 5 k-points) to 30 s (bands at 34 k-points) on 16 vCPUs (AMD EPYC), summing to 53 s.", "s-dftd3, D3 dispersion energies at several volumes (48 atoms): 1 s on 4 vCPUs (AMD EPYC).", "Together these used 50 vCPU-minutes."]}}